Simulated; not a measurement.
{"formula": "Zr5Cu4Al", "space_group": "P4/mmm", "property": "magnetic ground state among collinear orders", "method": {"name": "r²SCAN", "program": "dft", "known_error": "On metals with no moment on V to Ni or in an f shell in our tests, it told rightly whether a magnet has a net moment or is an antiferromagnet in 4 of 7, gave moments to 7 of 18 that have no magnetic order, and made weak magnets' moments several times too large. Its competing phases and elements may have used any of our builds. Put on one zero, their energies agreed within 0.13 meV per atom in nine of ten, but about one magnetic run in fifty ended in another state."}, "notes": ["The moments are spins alone, and a site's is that within a sphere whose radius is about 0.4 of its atom's shortest bond.", "A label such as Zr1 counts that element's sites, in the structure's order.", "r²SCAN can give a metal moments that are too large, or that the real one lacks, and can choose the wrong order."], "caution": "Some of these results are doubtful; see the notes after them.", "values": {"magnetic_order": "ferromagnetic", "kind_of_order_is_decided_in_this_method": false, "net_moment_μB_per_formula_unit": 2.27, "magnetisation_T": 0.15, "site_moments_μB": {"Zr1": 0.41, "Zr2": 0.34, "Zr3": 0.03, "Cu1": 0.09, "Cu2": 0.05}, "spin_polarisation_at_fermi_level_percent": -2, "list_of_orders": [{"order": "spins opposed in none of the Zr1–Zr1 pairs at 3.21 Å, none of the Zr1–Zr2 pairs at 3.34 Å and all of the Zr2–Zr2 pairs at 10.56 Å", "energy_meV_per_magnetic_atom": -0.1}, {"order": "parallel spins", "energy_meV_per_magnetic_atom": 0}, {"order": "parallel spins with other moments on Zr", "energy_meV_per_magnetic_atom": 5.8}]}, "structure": {"cell": {"a": 3.206, "c": 17.232}, "sites": [["Zr", "1a", 0, 0, 0], ["Zr", "2g", 0, 0, 0.1937], ["Zr", "2g", 0, 0, 0.3891], ["Cu", "2h", 0.5, 0.5, 0.0985], ["Cu", "2h", 0.5, 0.5, 0.2875], ["Al", "1d", 0.5, 0.5, 0.5]], "relaxed_in": "r²SCAN", "starting_structure": "a calculated one from the Alexandria database"}, "ground_state": {"method": "r²SCAN", "program": "dft", "energy_above_hull_meV_per_atom": 63}, "notes_on_the_results": {"notes": ["By their coarse meshes of k-points, the list's energies can be several meV off.", "The polarisation is averaged over about 0.1 eV, and is negative since it favours the minority spin.", "The magnetic order is undecided, since the lowest states are too close to rank with confidence. One of them has opposed spins and no net moment, and the values are for another.", "No state is clearly lower than this one, of those found from 15 collinear starts. The list's distances and energies, per magnetic atom, are from rougher runs with fewer k-points, on the structure relaxed from parallel spins. With the full k-points, and relaxed only where that promised a gain, the best other state lies 0.3 meV per magnetic atom lower. That is so slight that parallel spins are shown by convention. The list leaves out further states, from +13.0 up. The atoms that count as magnetic here are 3/5 of the Zr."]}}